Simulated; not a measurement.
{"formula": "Hf4ZnGaC2", "space_group": "P-6m2", "property": "electric field gradients and quadrupole couplings", "method": {"name": "r²SCAN", "program": "dft", "known_error": "In our tests on 74 crystals, 83 quadrupole couplings of various elements lay typically 10% from the measured ones, and within 25% four times in five, though small ones can be far off."}, "notes": ["The gradients are for atoms at rest. Vzz is the tensor's principal value of largest size. A coupling is the size of eQVzz/h, for the isotope's tabulated quadrupole moment Q (Stone, IAEA, INDC(NDS)-0833, 2021). A site's number counts its element's sites in the structure's order.", "Spin–orbit coupling is left out, which can move the gradients at and beside Hf. In our tests it moved some heavy elements' by next to nothing, and Bi's in Bi₂Se₃ by over half."], "caution": "Some of these results are doubtful; see the notes after them.", "structure": {"cell": {"a": 3.267, "c": 14.077}, "sites": [["Hf", "2g", 0, 0, 0.3406], ["Hf", "2h", "1/3", "2/3", 0.1624], ["Zn", "1a", 0, 0, 0], ["Ga", "1d", "1/3", "2/3", 0.5], ["C", "2i", "2/3", "1/3", 0.252]], "relaxed_in": "r²SCAN", "starting_structure": "a calculated one from the Open Quantum Materials Database"}, "values": {"sites": {"Hf1": {"Vzz_1e21_V_per_m2": 7.07, "asymmetry": 0.0, "isotope": "177Hf", "quadrupole_coupling_size_MHz": 576, "highest_NQR_line_MHz": 124}, "Hf2": {"Vzz_1e21_V_per_m2": 10.9, "asymmetry": 0.0, "isotope": "177Hf", "quadrupole_coupling_size_MHz": 890, "highest_NQR_line_MHz": 191}, "Zn": {"Vzz_1e21_V_per_m2": -13.0, "asymmetry": 0.0, "isotope": "67Zn", "quadrupole_coupling_size_MHz": 38.3, "highest_NQR_line_MHz": 11.5}, "Ga": {"Vzz_1e21_V_per_m2": -16.7, "asymmetry": 0.0, "Vzz_axis": "along c", "isotope": "69Ga", "quadrupole_coupling_size_MHz": 69.1, "highest_NQR_line_MHz": 34.5}, "C": {"Vzz_1e21_V_per_m2": 0.24, "asymmetry": 0.0}}}, "ground_state": {"method": "r²SCAN", "program": "dft", "energy_above_hull_meV_per_atom": 70, "magnetic_order": "none"}, "notes_on_the_results": {"notes": ["By Löwdin's projections, Ga's p orbital along the axis of Vzz holds 1.07 electrons, and the two across it 0.64 each on average. These counts move charge from anions to cations, so they compare only between sites with like neighbours, and to about 0.03 electron. In our tests such counts followed large changes of a gradient, but not always those of about 10%.", "At Hf1, Hf2, Zn and C, a coarser mesh of k-points may change the gradient by up to a quarter, or by 0.04 × 10²¹ V/m² where it is small."]}, "run_times": {"this_property": ["r²SCAN single point with electric field gradients (8 atoms, 3,750 k-points): 30 s on 16 vCPUs (AMD EPYC).", "r²SCAN single point with electric field gradients (8 atoms, 1,805 k-points): 55 s on 4 vCPUs (AMD EPYC).", "r²SCAN single point (8 atoms, 900 k-points): 40 s on 4 vCPUs (AMD EPYC).", "Together these used 14 vCPU-minutes."]}}